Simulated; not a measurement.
{"formula": "KNpS3", "space_group": "Pm-3m", "property": "relaxed structure and formation energy", "method": {"name": "r²SCAN+rVV10", "program": "dft", "known_error": "On compounds of Pa to Cm in our tests, with or without rVV10, it missed over 50 measured formation enthalpies by 0.07 to 0.08 eV per atom and 147 volumes by 2.2% on average."}, "notes": ["A learned potential took the relaxation's first steps, and DFT finished it. No distortion of lower symmetry was looked for, except any that an order of spins or orbitals brings, so the crystal may be unstable against one.", "The values with spin–orbit coupling rest on a further run, with no atom moved and the spins started along c. All the others leave it out. With Pa to Cm we haven't tested the coupling's effect on the formation energy against measurement, and it can differ much between functionals and between programs.", "The hull is built from a list of measured and predicted phases of these elements, in the same method. Most of those were relaxed by a learned potential and then loosely by DFT, which in a few left the potential's cell as it was.", "In our tests the cohesive energies of Th to Cm missed by up to 1 eV per atom.", "The states at the Fermi level are averaged over about 0.1 eV.", "The formation energy is relative to bcc K, α-Np and orthorhombic S₈.", "Our list of phases has no other structure of this formula, so none was compared.", "A partly filled 5f shell has several states in r²SCAN, and a calculation can end in one that is up to 0.1 eV per atom above the lowest, with another gap and another ranking of the magnetic orders.", "The moments on neptunium are the spins alone, without the orbital moment, which opposes the spin and is usually as large or larger. The real moments on neptunium, and their order, may be quite different, or they may vanish.", "Neptunium has no stable isotope, so this crystal is radioactive.", "r²SCAN puts the filled 5f levels of neptunium too high and the empty ones too low, which can close a gap, and then makes its magnetic order unreliable.", "r²SCAN+rVV10 can give a metal moments that are too large, or that the real one lacks, and can choose the wrong order."], "structure": {"cell": {"a": 5.15}, "sites": [["K", "1a", 0, 0, 0], ["Np", "1b", 0.5, 0.5, 0.5], ["S", "3c", 0, 0.5, 0.5]], "relaxed_in": "r²SCAN+rVV10", "before_relaxation": {"source": "a calculated one from the Alexandria database", "space_group": "Pm-3m", "cell": {"a": 5.169}, "sites": [["K", "1a", 0, 0, 0], ["Np", "1b", 0.5, 0.5, 0.5], ["S", "3c", 0, 0.5, 0.5]]}}, "values": {"formation_energy_eV_per_atom": -1.456, "energy_above_hull_meV_per_atom": 186, "cohesive_energy_eV_per_atom": 4.47, "band_gap_eV": 0.0, "states_at_fermi_level_per_eV_per_atom": 0.42, "unenhanced_sommerfeld_coefficient_mJ_per_K2_per_mol_of_atoms": 0.99, "density_g_per_cm3": 4.53, "volume_Å3_per_atom": 27.33, "magnetic_order": "ferromagnetic", "kind_of_order_is_decided_in_this_method": true, "net_moment_μB_per_formula_unit": 2.0, "formation_energy_with_spin_orbit_eV_per_atom": -1.476, "band_gap_with_spin_orbit_eV": 0.0, "states_at_fermi_level_with_spin_orbit_per_eV_per_atom": 0.35, "dimensions_of_bonding": 3, "is_polar": false, "nearest_neighbours_Å": {"Np–S": 2.58, "K–S": 3.64}, "neighbours": {"K": "12 S at 3.64 Å [KS₁₂ cuboctahedron]", "Np": "6 S at 2.58 Å [NpS₆ octahedron]", "S": "2 Np at 2.58 Å (180° apart) and 4 K at 3.64 Å"}, "lowest_mixture_of_other_formulas": [{"formula": "KNp2S6", "space_group": "Immm", "share_of_atoms": 0.6, "formation_energy_eV_per_atom": -1.556, "structure_is_by_analogy": true}, {"formula": "K2NpS3", "space_group": "C2/m", "share_of_atoms": 0.4, "formation_energy_eV_per_atom": -1.769, "structure_is_from": "Alexandria"}], "energy_above_that_mixture_meV_per_atom": 186}, "notes_on_the_results": {"notes": ["Through its 6 S, Np shares corners with 6 Np (Np–S–Np 180°). That count leaves out K.", "The relaxed crystal is itself among the listed phases, one from Alexandria."]}, "run_times": {"relaxation_and_ground_state": ["The learned potential PET-OMat, first guess at the structure, which DFT may not use (5 atoms): 7 s on 4 vCPUs (Intel Xeon).", "r²SCAN+rVV10 single point, 14 runs: from 9 s (5 atoms, 500 k-points, light settings) to 40 s (5 atoms, 384 k-points, spin-polarised, light settings) on 4 vCPUs (Intel Xeon), summing to 5.3 min.", "r²SCAN+rVV10 single point, 6 runs (spin-polarised, light settings): from 9 s (10 atoms, 216 k-points) to 38 s (20 atoms, 128 k-points) on 16 vCPUs (Intel Xeon), summing to 1.9 min.", "r²SCAN+rVV10 relaxation (5 atoms, 250 k-points, spin-polarised, 5 steps): 66 s on 4 vCPUs (Intel Xeon).", "r²SCAN+rVV10 relaxation, 9 runs (spin-polarised): from 22 s (5 atoms, 686 k-points, 4 steps) to 2.4 min (20 atoms, 196 k-points, 4 steps) on 16 vCPUs, summing to 10 min.", "r²SCAN+rVV10 single point with band energies (5 atoms, 640 k-points, bands at 168 k-points, spin-polarised): 36 s on 16 vCPUs (Intel Xeon).", "r²SCAN+rVV10 single point with band energies (5 atoms, 640 k-points, bands at 3 k-points, spin-polarised): 47 s on 4 vCPUs (Intel Xeon).", "r²SCAN+rVV10 single point with density of states (5 atoms, 128 k-points, 1,024-point k-mesh for the density of states, spin-polarised): 30 s on 4 vCPUs (Intel Xeon).", "r²SCAN+rVV10+SOC single point with density of states (5 atoms, 128 k-points, 1,024-point k-mesh for the density of states): 55 s on 16 vCPUs (Intel Xeon).", "Together these used 4.1 vCPU-hours."]}}